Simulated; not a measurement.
{"formula": "Cs2Ba3(P2O7)2", "space_group": "P2_12_12_1", "property": "relaxed structure and ground state", "method": {"name": "LDA", "program": "dft", "in_general": "The crystal is relaxed with density functional theory in a plane-wave PAW code, using LDA, the local density approximation, with spin. DFT starts from a learned potential's guess (PET-MAD or PET-OMat) where that lies near the starting structure, and from the starting structure too where the guess goes far. A few collinear magnetic orders are tried wherever a moment survives, and the relaxation keeps the starting symmetry unless such an order lowers it. All this is at 0 K, for perfectly ordered crystals, without zero-point energy, spin–orbit coupling, a Hubbard U or long-range dispersion forces.", "caveats": ["Its PAW files were made for PBE, and in tests two programs' LDA formation energies typically differed by 0.01 eV per atom, and by 0.02 in oxides."]}, "values": {"volume_Å3_per_atom": 16.62, "density_g_per_cm3": 4.46, "formation_energy_eV_per_atom": -2.942, "band_gap_eV": 5.01, "least_direct_gap_eV": 5.01, "magnetic_order": "none"}, "structure": {"cell": {"a": 8.863, "b": 9.373, "c": 18.405}, "sites": [["Cs", "4a", 0.0828, 0.1955, 0.1272], ["Cs", "4a", 0.226, 0.6632, 0.8282], ["Ba", "4a", 0.0607, 0.0276, 0.5096], ["Ba", "4a", 0.0847, 0.1391, 0.8856], ["Ba", "4a", 0.2514, 0.6645, 0.1632], ["P", "4a", 0.024, 0.8727, 0.0117], ["P", "4a", 0.106, 0.9534, 0.7128], ["P", "4a", 0.117, 0.9555, 0.2956], ["P", "4a", 0.2133, 0.5938, 0.492], ["O", "4a", 0.0069, 0.4787, 0.726], ["O", "4a", 0.0263, 0.3112, 0.5609], ["O", "4a", 0.0412, 0.4855, 0.2308], ["O", "4a", 0.0496, 0.7578, 0.068], ["O", "4a", 0.0918, 0.8083, 0.678], ["O", "4a", 0.1139, 0.0754, 0.6585], ["O", "4a", 0.1107, 0.7211, 0.5037], ["O", "4a", 0.1159, 0.4648, 0.4558], ["O", "4a", 0.1437, 0.9954, 0.3748], ["O", "4a", 0.1505, 0.9808, 0.0044], ["O", "4a", 0.1675, 0.3851, 0.9338], ["O", "4a", 0.1782, 0.8064, 0.2809], ["O", "4a", 0.2199, 0.4631, 0.0622], ["O", "4a", 0.227, 0.0619, 0.2501]], "relaxed_in": "LDA", "starting_structure": "a measured one from the Crystallography Open Database", "before_relaxation": {"space_group": "P2_12_12_1", "cell": {"a": 9.017, "b": 9.606, "c": 18.689}, "sites": [["Cs", "4a", 0.0827, 0.1917, 0.1283], ["Cs", "4a", 0.2325, 0.6683, 0.8304], ["Ba", "4a", 0.0671, 0.0263, 0.5092], ["Ba", "4a", 0.0837, 0.147, 0.8845], ["Ba", "4a", 0.2485, 0.6662, 0.163], ["P", "4a", 0.0193, 0.8733, 0.0101], ["P", "4a", 0.1033, 0.9589, 0.7141], ["P", "4a", 0.1192, 0.9559, 0.2944], ["P", "4a", 0.2122, 0.5924, 0.4945], ["O", "4a", 0.0076, 0.4829, 0.7265], ["O", "4a", 0.0327, 0.3072, 0.5587], ["O", "4a", 0.0329, 0.4915, 0.2318], ["O", "4a", 0.0467, 0.7639, 0.0676], ["O", "4a", 0.0872, 0.817, 0.68], ["O", "4a", 0.1141, 0.0754, 0.6603], ["O", "4a", 0.1149, 0.7193, 0.5041], ["O", "4a", 0.1158, 0.4661, 0.4591], ["O", "4a", 0.1437, 0.9924, 0.3729], ["O", "4a", 0.1456, 0.9754, 0.0007], ["O", "4a", 0.1679, 0.3882, 0.9384], ["O", "4a", 0.1747, 0.8087, 0.2803], ["O", "4a", 0.225, 0.4612, 0.0643], ["O", "4a", 0.2344, 0.0559, 0.2519]]}}, "measured": ["The calculation began from the structure of COD 7037898 (Li et al., Dalton Transactions, 2016, doi:10.1039/c5dt05026j)."], "notes_on_the_results": {"notes": ["Relaxed Cs₂Ba₃(P₂O₇)₂: space group P2_12_12_1, 92 atoms in the primitive cell, 16.62 Å³ per atom, 4.46 g/cm³", "Neighbours: Cs1 has 10 O at 2.88 to 3.45 Å and 4 P at 3.33 to 3.65 Å [2 more O at 3.63 to 3.74 Å]. Cs2 has 10 O at 2.98 to 3.52 Å [1 more O at 3.74 Å]. Ba1 has 8 O at 2.56 to 2.91 Å. Ba2 has 8 O (7 at 2.52 to 2.90 and 1 at 3.37 Å) [2 more O at 3.51 to 3.54 Å]. Ba3 has 7 O at 2.62 to 2.80 Å [distorted BaO₇ pentagonal bipyramid]. P1, P2 and P4 have 4 O at 1.51 to 1.64 Å. P3 has 4 O (1 at 1.51, 2 at 1.52 and 1 at 1.63 Å) and 1 Cs at 3.33 Å. O1, O4 and O11 have 1 P at 1.51 to 1.53 Å, 2 Ba at 2.58 to 2.78 Å and 1 Cs at 3.21 to 3.52 Å. O2 has 1 P at 1.52 Å, 3 Ba (1 at 2.74, 1 at 2.84 and 1 at 3.37 Å) and 1 Cs at 3.33 Å. O3 has 1 P at 1.51 Å, 1 Ba at 2.80 Å and 3 Cs (1 at 3.07, 1 at 3.34 and 1 at 3.45 Å). O5 has 1 P at 1.51 Å, 1 Ba at 2.52 Å and 2 Cs at 3.03 and 3.30 Å. O6, O7, O10, O12 and O13 have 1 P at 1.51 to 1.52 Å, 2 Ba at 2.56 to 2.91 Å and 1 Cs at 2.97 to 3.13 Å. O8 and O14 have 2 P at 1.62 to 1.64 Å (130 to 135° apart) and 2 Cs at 2.88 to 3.18 Å. O9 has 1 P at 1.52 Å, 2 Ba at 2.61 and 2.72 Å and 2 Cs at 3.45 and 3.51 Å. The shortest Ba–P distance is 3.24 Å.", "Formation energy: −2.942 eV per atom, from bcc Cs (space group Im-3m), bcc Ba (space group Im-3m), black P (space group Cmce; measured enthalpies usually start from red P or else from white P, which lies higher) and O₂ molecules.", "Magnetism: no moments survive from a start with parallel spins.", "Band gap (LDA): 5.01 eV, direct, at Γ."]}, "run_times": {"this_calculation": ["The learned potential PET-MAD, first guess at the structure, which DFT may not use (92 atoms): 31 s on 4 vCPUs (AMD EPYC).", "LDA single point, 2 runs (92 atoms): 77 s (24 k-points) and 1.8 min (8 k-points, spin-polarised) on 16 vCPUs (Intel Xeon).", "LDA relaxation (92 atoms, 8 k-points, 9 steps): 52 s on 16 vCPUs (Intel Xeon).", "LDA single point with band energies, 2 runs (92 atoms, 8 k-points): 45 s (bands at 4 k-points) and 2.1 min (bands at 28 k-points) on 16 vCPUs (Intel Xeon).", "Together these used 1.9 vCPU-hours."]}}